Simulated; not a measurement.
{"formula": "SrB6", "space_group": "Pm-3m", "property": "relaxed structure and ground state", "method": {"name": "vdW-DF-cx", "program": "VASP 6.6.1", "in_general": "The crystal is relaxed with density functional theory in VASP, a plane-wave PAW code, using vdW-DF-cx, a nonlocal van der Waals functional, with spin. DFT starts from a learned potential's guess (PET-MAD or PET-OMat) where that lies near the starting structure, and from the starting structure too where the guess goes far. A few collinear magnetic orders are tried wherever a moment survives, and the relaxation keeps the starting symmetry unless such an order lowers it. All this is at 0 K, for perfectly ordered crystals, without zero-point energy, spin–orbit coupling or a Hubbard U. VASP gives the energies, forces and stresses, and our own optimiser moves the atoms and the cell, with the stress corrected for the finite cutoff."}, "structure": {"cell": {"a": 4.188}, "sites": [["Sr", "1a", 0, 0, 0], ["B", "6f", 0.2021, 0.5, 0.5]], "relaxed_in": "vdW-DF-cx", "starting_structure": "a measured one from the Crystallography Open Database", "before_relaxation": {"space_group": "Pm-3m", "cell": {"a": 4.19}, "sites": [["Sr", "1a", 0, 0, 0], ["B", "6f", 0.207, 0.5, 0.5]]}}, "values": {"volume_Å3_per_atom": 10.49, "density_g_per_cm3": 3.45, "formation_energy_eV_per_atom": -0.47, "band_gap_eV": 0.0, "magnetic_order": "none"}, "measured": ["Measured at an unlisted temperature: a = 4.190 Å (Wyckoff, The Structure of Crystals, supplement to the second edition, 1935; COD 5910016). Cells that old were often given in kX units, and so may be 0.2% too short. The relaxed volume is 0.1% smaller. In the measured cell, the relaxed fractional coordinates put every atom within 0.03 Å of its measured place."], "notes_on_the_results": {"notes": ["Relaxed SrB₆: space group Pm-3m, 7 atoms in the primitive cell, 10.49 Å³ per atom, 3.45 g/cm³", "Neighbours: Sr has 24 B at 3.08 Å. B has 5 B (1 at 1.69 and 4 at 1.76 Å) and 4 Sr at 3.08 Å.", "Formation energy: −0.470 eV per atom, from fcc Sr (space group Fm-3m) and α-rhombohedral B (space group R-3m).", "Magnetism: no moments survive from a start with parallel spins.", "Band gap (vdW-DF-cx): none, as the valence and conduction bands overlap, by at least 0.06 eV. The density of states at the Fermi level, averaged over about 0.1 eV, is 0.03 per eV per atom."]}, "run_times": {"this_calculation": ["The learned potential PET-MAD, first guess at the structure, which DFT may not use (7 atoms): 11 s on 4 vCPUs (Intel Xeon).", "VASP, vdW-DF-cx single point, 2 runs (7 atoms): 19 s (256 k-points) and 21 s (54 k-points, spin-polarised, light settings) on 16 vCPUs.", "The learned potential PET-OMat, finite-difference Hessian to precondition DFT's relaxation, 2 runs (7 atoms): 10 to 11 s each on 4 vCPUs (Intel Xeon).", "VASP, vdW-DF-cx relaxation, 2 runs (7 atoms): 29 s (128 k-points, 4 steps) and 37 s (256 k-points, 3 steps) on 16 vCPUs (AMD EPYC).", "VASP, vdW-DF-cx single point with band energies (7 atoms, 256 k-points, bands at 320 k-points): 85 s on 16 vCPUs (Intel Xeon).", "Together these used 53 vCPU-minutes."]}}